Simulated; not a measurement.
{"formula": "Na2NiAlF7", "space_group": "Imma", "property": "refractive index and optical absorption", "method": {"name": "r²SCAN+U by independent particles, moved to HSE06's gap, without excitons, local fields, phonons or spin–orbit coupling", "program": "dft", "known_error": "We have no test on magnets, and in our tests on 54 other crystals with direct gaps over 1.2 eV, it missed the refractive index measured below the gap by 3% on average."}, "notes": ["In a magnet one shift for all transitions is crude, and those within an ion's own shell, which colour many such crystals, are missing.", "The onsets share the error of HSE06's gap. In our tests on 44 magnetic insulators of 3d metals, HSE06 missed the measured gap, mostly an edge of absorption, by 0.7 eV on average, and was usually too wide.", "The remaining notes are on the crystal's structure and ground state.", "In our tests on five chlorides and bromides, the gap in r²SCAN with a U was up to 1.5 eV too narrow. We have tested no fluoride, whose gap may be several eV too narrow.", "r²SCAN+U can choose the wrong magnetic order, or give one to a crystal that really has none."], "structure": {"cell": {"a": 7.029, "b": 10.033, "c": 7.324}, "sites": [["Na", "4a", 0, 0, 0], ["Na", "4c", 0.25, 0.25, 0.25], ["Ni", "4d", 0.25, 0.25, 0.75], ["Al", "4b", 0, 0, 0.5], ["F", "4e", 0, 0.25, 0.8735], ["F", "8h", 0, 0.084, 0.2781], ["F", "16j", 0.187, 0.1124, 0.5651]], "relaxed_in": "r²SCAN+U (U = 2.4 eV on Ni)", "starting_structure": "a calculated one from the Materials Project"}, "values": {"refractive_index_at_long_wavelengths": 1.39, "electronic_permittivity": 1.94, "refractive_index_at_589_nm": 1.4, "birefringence_at_long_wavelengths": 0.005, "birefringence_at_589_nm": 0.006, "abbe_number": 98, "onset_of_direct_absorption_at_1_per_μm_eV": 6.72, "onset_above_band_gap_eV": 0.16, "onset_of_direct_absorption_at_10_per_μm_eV": 7.83, "direct_absorption_at_589_nm_per_μm": 0, "efficiency_of_an_ideal_solar_cell_0.5_μm_thick_by_direct_absorption_percent": 0.0}, "ground_state": {"method": "r²SCAN+U", "program": "dft", "energy_above_hull_meV_per_atom": 4, "magnetic_order": "antiferromagnetic"}, "notes_on_the_results": {"notes": ["Every transition is moved up by 1.22 eV, which makes the least direct gap 6.57 eV, as in HSE06. That is also its band gap, to within 0.02 eV.", "The transition across r²SCAN+U's least direct gap, at Γ, is forbidden or nearly so: its Kane energy 2|p|²/m is under 0.01 eV. The first transition at that point whose mean Kane energy is 1 eV or more lies 2.49 eV higher.", "Some polarisation reaches 1 per μm at 6.69 eV, and at 7.30 eV all of them do, a spread of 0.61 eV. By axis, it is first reached at 6.69 eV along a, 7.30 eV along b and 7.28 eV along c.", "Up to 14 eV, the mean ε₂, smoothed, has peaks of 0.15 at 7.4 eV, 0.19 at 7.9 eV and 0.75 at 9.1 eV."]}, "run_times": {"this_property": ["HSE06 single point with band energies (22 atoms, 3×3×3 k-mesh, bands at 5 k-points, spin-polarised): 61 s on 16 vCPUs (AMD EPYC).", "r²SCAN+U single point with independent-particle optics, 2 runs (22 atoms, 144 k-points, spin-polarised): 44 s (1 k-point for the optics, 49 empty bands) and 11 min (70 empty bands) on 16 vCPUs (AMD EPYC).", "Together these used 3.4 vCPU-hours."]}}